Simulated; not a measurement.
{"formula": "C18H16N4O", "space_group": "C2/c", "property": "effective masses", "method": {"name": "r²SCAN+rVV10 without spin–orbit coupling or phonons, as the bare bands' conductivity masses, averaged over each edge's carriers at 300 K", "program": "The DFT code and BoltzTraP2 26.3.1"}, "notes": ["A carrier's mass is the harmonic mean over directions.", "The distance to the next band is the least at one k-point, among the states within 0.1 eV of the edge.", "A density-of-states mass gives the effective density of states at 300 K, and can lie under the conductivity mass where a band isn't parabolic.", "Values are capped at 50 mₑ. A heavier mass is only rough, and the interpolation's noise can make it far too light.", "Coordinates of k are in the reciprocal axes of the conventional cell.", "The remaining notes are on the crystal's structure and ground state.", "In a crystal of molecules, the gap in r²SCAN+rVV10 was typically 35 to 45% narrower than by G₀W₀ in our tests."], "values": {"electron_mass_mₑ": 18, "electron_masses_by_direction_mₑ": {"at 5° from c": 8.1, "at 5° from the normal to the bc plane": 38, "along b": "over 50"}, "electron_density_of_states_mass_mₑ": 11, "effective_density_of_conduction_states_at_300_K_per_cm3": 9.7e+20, "conduction_bottom_at": "near k = (1, 0.36, −0.01)", "distance_to_the_next_conduction_band_eV": 0.0, "hole_mass_mₑ": 3.6, "hole_masses_by_direction_mₑ": {"at 20° from [10−1]": 1.4, "at 28° from [101]": 10, "along b": 26}, "hole_density_of_states_mass_mₑ": 8.6, "effective_density_of_valence_states_at_300_K_per_cm3": 6.4e+20, "valence_top_at": "zone-boundary point k = (0.5, 0.5, −0.5)", "distance_to_the_next_valence_band_eV": 0.0}, "structure": {"cell": {"a": 20.37, "b": 9.306, "c": 8.223, "beta": 112.88}, "sites": [["C", "8f", 0.078, 0.1171, 0.0875], ["C", "8f", 0.0781, 0.3017, 0.9299], ["C", "8f", 0.1201, 0.0814, 0.9989], ["C", "8f", 0.1289, 0.2991, 0.6339], ["C", "8f", 0.1571, 0.215, 0.7854], ["C", "8f", 0.1655, 0.3123, 0.5235], ["C", "8f", 0.2222, 0.1458, 0.8256], ["C", "8f", 0.231, 0.2436, 0.5602], ["C", "8f", 0.2416, 0.3392, 0.2852], ["H", "8f", 0.0157, 0.3565, 0.1759], ["H", "8f", 0.0637, 0.0522, 0.1774], ["H", "8f", 0.0672, 0.4063, 0.8672], ["H", "8f", 0.0772, 0.3494, 0.5978], ["H", "8f", 0.1482, -0.0154, 0.9945], ["H", "8f", 0.1402, 0.3746, 0.4042], ["H", "8f", 0.191, 0.3943, 0.2486], ["H", "8f", 0.2448, 0.0811, 0.9441], ["O", "4e", 0, 0.4196, 0.25], ["N", "8f", 0.0525, 0.2546, 0.0444], ["N", "8f", 0.1197, 0.1998, 0.8974]], "relaxed_in": "r²SCAN+rVV10", "starting_structure": "a measured one from the Crystallography Open Database"}, "ground_state": {"method": "r²SCAN+rVV10", "program": "dft", "energy_above_hull_meV_per_atom": 193, "magnetic_order": "none"}, "notes_on_the_results": {"notes": ["Electrons, whose edge lies at a point near k = (1, 0.36, −0.01): 8.06 mₑ at 5° from c, 38.2 at 5° from the normal to the bc plane and 53 along b, with a harmonic mean of 17.7. Their density-of-states mass, with all bands and valleys, is 11.5 mₑ. At the edge's own wavevector, the next band lies 0.04 eV higher. Among the states within 0.1 eV of the edge, that vertical distance falls to zero.", "The remaining notes are on the crystal's structure and ground state.", "Its volume ends 7% smaller than in the measured structure from which it began. The calculation leaves out thermal and zero-point expansion."], "on_the_method": {"known_error": "We have no test on crystals of molecules or on bands as narrow as its electrons' and holes', whose masses depend strongly on the functional, and whose real carriers often hop as small polarons."}}, "run_times": {"this_property": ["r²SCAN+rVV10 single point with band energies, 7 runs (78 atoms, 16 k-points): from 8 s (bands at 1 k-point) to 96 s (bands at 320 k-points) on 16 vCPUs (AMD EPYC), summing to 5.2 min.", "BoltzTraP2, band interpolation and Boltzmann transport (78 atoms, 7 bands, 493 irreducible k-points): 13 s on 4 vCPUs (AMD EPYC).", "Together these used 84 vCPU-minutes."]}}